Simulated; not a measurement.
{"material": "anatase TiO₂ with 1 V for Ti and 1 N for O in 16 formula units, in the lowest arrangement found, stress-free", "wanted": "its permittivity, soft modes and gap, as a capacitor's dielectric", "series": ["anatase TiO₂ with 1 M for Ti and 1 N for O in 16 formula units, in the lowest arrangement found, stress-free: M changes", "anatase TiO₂ with n times 1 V for Ti and 1 N for O, in the lowest arrangement found, stress-free: the share changes"], "method": "Plane-wave PAW DFT in VASP 6.6.1 (a patched build, r10), at 0 K and without spin, in a neutral periodic cell, Ti₁₅VO₃₁N. It has a cutoff of 600 eV, mostly the GW potentials, a correction for Pulay stress, and 4 k-points, moved a quarter of a step off Γ. The learned potential PET-MAD relaxed all 9 distinct arrangements of the added and missing atoms. It then searched for distortions from 196 shaken starts, and PBEsol relaxed its lowest 2 minima and went on from the lowest. The arrangements had two searches, of which the second and longer favoured symmetric ones, and replaced the first only if PBEsol put it 3 meV per formula unit lower. Each functional relaxed the atoms and the lattice itself, and went on downhill wherever a vibration at Γ was unstable, alone or with a strain, whose stiffness was taken from the learned potential. So only distortions with this cell's period were tried. Force constants are by central differences: along all 141 directions in PBEsol, and along the soft and polar ones (22 in r²SCAN+rVV10 and 24 in the LDA) in the others, with PBEsol's between the rest. Optical permittivities and Born charges are by perturbation theory, which VASP doesn't have for meta-GGAs. So each permittivity that is labelled r²SCAN+rVV10 has that functional's structure and forces, but PBEsol's optical part and Born charges on that structure. For fields of 1 MV/cm, the atoms are relaxed at fixed strain under the field's forces on their zero-field Born charges, with the symmetry that the field leaves. Gaps are on a finer mesh through Γ. A hybrid's is for the r²SCAN+rVV10 structure, as PBEsol's gap there plus the hybrid's change from it on a coarse mesh. The dielectric-dependent hybrid is PBE0 with its share of exact exchange set to 1 over PBEsol's mean optical permittivity there.", "definitions": "Permittivities are relative and at fixed strain, for one domain with classical ions at 0 K, and have no part from moving walls, hopping defects or carriers. a, b and c are the conventional axes of the ideal anatase structure, as this cell deforms them. Where it shears them, values along a, b and c are along the three perpendicular directions that lie nearest to them. A mean is a third of the trace. A numerical range is for every force constant being 0.1 eV/Å² stiffer or softer, and a permittivity is given as over a value where a direction that carries a dipole is too flat to resolve. The permittivity between two fields is the change in electric displacement over the change in field, each applied to the relaxed cell. An axis's soft mode is the lowest transverse vibration that gives at least a tenth of the ions' permittivity along it, or else the one that gives most. Where several give about a tenth, a slight change in the forces can change which that is. A negative frequency is an imaginary one. A polar distortion is one that allows a polarisation which the ions on their ideal sites wouldn't, and may be only a dopant's off-centring. Shifts are from the nearest ideal sites, less the anions' mean shift. Their polarisation has no part from the electrons, and includes that of the atoms that move around a dopant or vacancy, which isn't ferroelectricity. Space groups hold within 0.012 Å, and coordinations are Hoppe's effective ones. A cell's framework is the bonds of the cations on Ti's sites, up to 1.3 times each one's mean length. The cell counts as its phase while it keeps most of the ideal framework's bonds, gains few others, and keeps roughly its shape, so it may be tilted, distorted, or rebuilt around a dopant.", "known_errors": ["Against measurements, where the first method is judged by marks that were set beforehand. In these checks alone, a cell with any polar distortion counts as having a 1/ε of 0, since none of the measured crystals is ferroelectric.", "1/ε of rutile, anatase, SnO₂ and GeO₂ at room temperature, in r²SCAN+rVV10, PBEsol and the LDA: 7 values are off by a mean 27%, 31% and 21%, or with signs −23%, −31% and −19% (mark 20%). That misses.", "1/ε of rutile, titanates and BaZrO₃ under 50 K, in r²SCAN+rVV10, PBEsol and the LDA: 6 values are off by a mean 32%, 49% and 31%, or with signs −27%, −49% and −2.7% (mark 20%). That misses.", "1/ε between undoped oxides or their axes, in r²SCAN+rVV10, PBEsol and the LDA: 20 changes are off by 23%, 24% and 26% of their mean size (mark 50%); the sign is right in 20, 20 and 20 of 20 (mark 80%). That passes. Scored again afterwards, with each polar cell's own permittivity: 20 changes are off by 24%, 26% and 26% of their mean size; the sign is right in 20, 19 and 20 of 20.", "1/ε with doping or alloying, in rutile, perovskites and MgO, where Al in rutile has only a sign, in r²SCAN+rVV10, PBEsol and the LDA: 7 changes are off by 132%, 122% and 136% of their mean size (mark 50%); the sign is right in 8, 5 and 7 of 10 (mark 80%). That misses. Scored again afterwards, with each polar cell's own permittivity: 7 changes are off by 62%, 72% and 63% of their mean size; the sign is right in 8, 6 and 7 of 10.", "SrTiO₃'s permittivity between ±1 MV/cm at room temperature, from a fit that is probably extrapolated, and which of two directions in rutile a field lowers more, in r²SCAN+rVV10, PBEsol and the LDA: 1 value is off by 39%, 54% and 17%, or with signs 39%, 54% and 17% (mark 30%); the sign is right in 1, 1 and 1 of 1 (mark 100%). That misses.", "Undoped oxides' soft modes at room temperature, in r²SCAN+rVV10, PBEsol and the LDA: 11 values are off by a mean 17%, 27% and 15%, or with signs −14%, −27% and −9% (mark 15%). That misses.", "Undoped oxides' lattice constants at room temperature, in r²SCAN+rVV10, PBEsol and the LDA: 12 values are off by a mean 0.2%, 0.3% and 1.2%, or with signs −0.2%, −0.3% and −1.2% (mark 0.5%). That passes.", "Undoped oxides' optical permittivity, which for the first method is PBEsol's on its structure, in r²SCAN+rVV10, PBEsol and the LDA: 7 values are off by a mean 15%, 16% and 15%, or with signs 15%, 16% and 15% (mark 10%). That misses.", "Undoped oxides' gaps, mostly optical ones, in HSE06, the dielectric-dependent hybrid, r²SCAN+rVV10, PBEsol and the LDA: 18 values are off by a mean 8%, 6%, 29%, 42% and 40%, or with signs −2.6%, 3.0%, −29%, −42% and −40% (mark 10%); 11 changes are off by 38%, 20%, 38%, 48% and 43% of their mean size (mark 50%); the sign is right in 10, 11, 10, 9 and 10 of 11 (mark 80%). That passes.", "A ferroelectric cell's permittivity is that of one frozen domain. So a dopant or strain that makes it more polar can lower it here, and yet raise it at room temperature, by bringing the Curie point nearer. No such permittivity has a check against measurements.", "A finer k-mesh moved a soft mode's force constant by up to 0.1 eV/Å² in rutile, anatase and SrTiO₃, which is about 3% of a permittivity of 100, and 30% of one of 1,000. Equivalent axes can differ by as much. Four cases were repeated whole on finer meshes, which moved their gaps by under 1%.", "In the first 63 repeats in Quantum ESPRESSO, with other potentials, PBEsol's 1/ε differed by a median 3%. Soft crystals differed more: KTaO₃'s permittivity was about 330 here and 2,500 there, and BaO's 109 and 75.", "A doped cell is one arrangement, and not an average over them. So the arrangement, and the cell's shape, can decide the sign of a change, and of a trend with the share.", "The learned potential slightly favours polar forms. Of the first 135 cells that were searched again from another seed, two ended lower, by 1 and 4 meV per formula unit. "], "static_permittivity_along_a_b_c": {"r²SCAN+rVV10": [55.5, 55.3, 28.3], "PBEsol": [60.5, 61.2, 30.1], "LDA": [52.1, 51.0, 28.2]}, "mean_static_permittivity": {"r²SCAN+rVV10": 46.4, "PBEsol": 50.6, "LDA": 43.8}, "optical_permittivity_along_a_b_c": {"PBEsol on the r²SCAN+rVV10 structure": [7.02, 6.92, 6.45], "PBEsol": [7.02, 6.92, 6.45], "LDA": [7.07, 7.01, 6.48]}, "along b (the most polarisable axis in PBEsol)": {"static_permittivity's_numerical_range": {"r²SCAN+rVV10": [54.5, 56.2], "PBEsol": [60.1, 62.3], "LDA": [50.3, 51.7]}, "permittivity_between_fields_of_±1_MV_per_cm": {"r²SCAN+rVV10": 54.9, "PBEsol": 60.4, "LDA": 50.8}, "polarisation_gained_in_each_field_uC_per_cm2": {"r²SCAN+rVV10": [4.79, 4.76], "PBEsol": [5.28, 5.24], "LDA": [4.42, 4.4]}, "energy_stored_in_each_field_J_per_cm3": {"r²SCAN+rVV10": [2.39, 2.36], "PBEsol": [2.62, 2.59], "LDA": [2.21, 2.2]}}, "soft_mode_along_a_b_c_per_cm": {"r²SCAN+rVV10": [247, 245, 339], "PBEsol": [234, 226, 326], "LDA": [246, 241, 344]}, "its_share_of_the_ions'_permittivity": {"r²SCAN+rVV10": [0.77, 0.16, 0.64], "PBEsol": [0.77, 0.1, 0.56], "LDA": [0.69, 0.11, 0.43]}, "the_cell's_lowest_and_highest_optical_vibration_per_cm": {"PBEsol": [68, 1000]}, "gap_eV": {"r²SCAN+rVV10": 2.21, "PBEsol": 1.84, "LDA": 1.78, "HSE06": 3.28, "dielectric-dependent hybrid": 3.12}, "dielectric-dependent_hybrid's_share_of_exact_exchange": 0.147, "space_group": {"r²SCAN+rVV10": "Pm, whose arrangement is itself polar", "PBEsol": "Pm, whose arrangement is itself polar", "LDA": "Pm, whose arrangement is itself polar"}, "a_b_c_A": {"r²SCAN+rVV10": [3.765, 3.797, 9.476], "PBEsol": [3.76, 3.794, 9.496], "LDA": [3.732, 3.763, 9.406]}, "angles_deg": {"r²SCAN+rVV10": [89.8, 90.0, 90.0], "PBEsol": [89.8, 90.0, 90.0], "LDA": [89.8, 90.0, 90.0]}, "volume_per_formula_unit_A3": {"r²SCAN+rVV10": 33.87, "PBEsol": 33.86, "LDA": 33.03}, "mean_polar_shift_of_Ti_along_a_b_c_A": {"r²SCAN+rVV10": [0.0, 0.003, 0.004], "PBEsol": [0.0, 0.003, 0.003], "LDA": [0.0, 0.003, 0.002]}, "polarisation_of_the_ions'_shifts_by_formal_charges_uC_per_cm2": {"r²SCAN+rVV10": 4.8, "PBEsol": 4.6, "LDA": 4.5}, "what_explains_them_in_r²SCAN+rVV10": {"by_element": {"Ti": {"mean_bond_A": 1.945, "shortest_bond_A": 1.823, "coordination": 5.9, "largest_shift_A": 0.14, "mean_PBEsol_born_charge_along_a_b_c_e": [6.6, 6.39, 5.77]}, "V": {"mean_bond_A": 1.828, "shortest_bond_A": 1.642, "coordination": 4.5, "largest_shift_A": 0.26, "mean_PBEsol_born_charge_along_a_b_c_e": [5.98, 5.25, 5.11]}, "O": {"largest_shift_A": 0.07, "mean_PBEsol_born_charge_along_a_b_c_e": [-3.36, -3.1, -2.89]}, "N": {"largest_shift_A": 0.14, "mean_PBEsol_born_charge_along_a_b_c_e": [-0.94, -4.85, -2.19]}}, "framework's_bonds": {"ideal": 96, "lost": 0, "new": 0}, "valence_edge": {"over_the_mean_potential_at_the_oxygen_cores_eV": 122.63, "elements'_shares": {"O": 0.7, "N": 0.19, "V": 0.07}}, "conduction_edge": {"over_the_mean_potential_at_the_oxygen_cores_eV": 124.84, "elements'_shares": {"Ti": 0.87, "V": 0.08}}}, "changes": {"from": "anatase TiO₂, stress-free", "1000 over the mean static permittivity": {"r²SCAN+rVV10": 0.6, "PBEsol": 0.5, "LDA": 0.5, "methods_agree_on_the_sign": "yes"}, "the permittivity between fields of ±1 MV/cm along the most polarisable axis": {"r²SCAN+rVV10": -2.4, "PBEsol": -2.2, "LDA": -2.3, "methods_agree_on_the_sign": "yes"}, "the gap, in eV": {"r²SCAN+rVV10": -0.34, "PBEsol": -0.3, "LDA": -0.33, "HSE06": -0.41, "dielectric-dependent hybrid": -0.38, "methods_agree_on_the_sign": "yes"}}, "r²SCAN+rVV10_structure": {"cell_A": [[7.531, 0.0, 0.0], [0.0, 7.593, 0.013], [0.0, 0.017, 9.476]], "fractional_positions": {"Ti": "0.9989 0.9974 0.0025; 0.2500 0.2671 0.4949; 0.9990 0.2466 0.2482; 0.2500 0.0010 0.7520; 0.0010 0.5000 0.0007; 0.0024 0.7451 0.2533; 0.2500 0.4933 0.7450; 0.5011 0.9974 0.0025; 0.7500 0.2521 0.5006; 0.5010 0.2466 0.2482; 0.7500 0.0000 0.7490; 0.4990 0.5000 0.0007; 0.7500 0.7518 0.5015; 0.4976 0.7451 0.2533; 0.7500 0.5002 0.7495", "V": "0.2500 0.7825 0.5061", "O": "0.0018 0.9975 0.2095; 0.2500 0.2472 0.7074; 0.9990 0.2504 0.4574; 0.2500 0.9977 0.9579; 0.0002 0.2484 0.0409; 0.2500 0.2549 0.2883; 0.0000 0.9978 0.7917; 0.9973 0.4985 0.2087; 0.2500 0.7526 0.7008; 0.0031 0.7504 0.4622; 0.2500 0.4995 0.9585; 0.2500 0.4993 0.5430; 0.0013 0.7486 0.0431; 0.2500 0.7460 0.2963; 0.0012 0.5012 0.7904; 0.4982 0.9975 0.2095; 0.7500 0.2499 0.7090; 0.5010 0.2504 0.4574; 0.7500 0.9982 0.9599; 0.7500 0.0007 0.5423; 0.4998 0.2484 0.0409; 0.7500 0.2468 0.2901; 0.5000 0.9978 0.7917; 0.5027 0.4985 0.2087; 0.7500 0.7498 0.7095; 0.4969 0.7504 0.4622; 0.7500 0.4995 0.9578; 0.7500 0.5001 0.5413; 0.4987 0.7486 0.0431; 0.7500 0.7488 0.2951; 0.4988 0.5012 0.7904", "N": "0.2500 0.9971 0.5269"}}, "run_times": ["a search with the learned potential PET-MAD (48 atoms): 277 s on 16 vCPUs (AMD EPYC).", "a search with the learned potential PET-MAD (48 atoms): 220 s on 32 vCPUs (Intel Xeon).", "PBEsol relaxation in VASP, 3 runs (48 atoms): 218 to 621 s each on 32 vCPUs (AMD EPYC, Intel Xeon).", "PBEsol forces on displaced atoms in VASP, 7 runs (48 atoms): 1,761 to 2,799 s each on 32 vCPUs (AMD EPYC, Intel Xeon).", "r²SCAN+rVV10 relaxation in VASP (48 atoms): 1,414 s on 32 vCPUs (AMD EPYC).", "PBEsol permittivity and Born charges by perturbation theory in VASP, 2 runs (48 atoms): 2,057 to 2,443 s each on 32 vCPUs (Intel Xeon).", "r²SCAN+rVV10 forces on displaced atoms in VASP, 5 runs (48 atoms): 923 to 1,592 s each on 32 vCPUs (AMD EPYC, Intel Xeon).", "r²SCAN+rVV10 relaxation under constant forces in VASP, 2 runs (48 atoms): 1,003 to 1,164 s each on 32 vCPUs (AMD EPYC, Intel Xeon).", "r²SCAN+rVV10 levels on a fine mesh in VASP (48 atoms): 1,253 s on 32 vCPUs (AMD EPYC).", "PBEsol relaxation under constant forces in VASP, 2 runs (48 atoms): 222 to 374 s each on 32 vCPUs (AMD EPYC, Intel Xeon).", "PBEsol levels on a fine mesh in VASP, 2 runs (48 atoms): 1,015 to 1,200 s each on 32 vCPUs (AMD EPYC, Intel Xeon).", "LDA relaxation in VASP (48 atoms): 341 s on 32 vCPUs (AMD EPYC).", "LDA forces on displaced atoms in VASP, 3 runs (48 atoms): 398 to 2,406 s each on 32 vCPUs (AMD EPYC).", "LDA permittivity and Born charges by perturbation theory in VASP (48 atoms): 2,888 s on 32 vCPUs (AMD EPYC).", "LDA relaxation under constant forces in VASP, 2 runs (48 atoms): 343 to 355 s each on 32 vCPUs (AMD EPYC).", "LDA levels on a fine mesh in VASP (48 atoms): 891 s on 32 vCPUs (Intel Xeon).", "HSE06 single point in VASP (48 atoms): 1,478 s on 32 vCPUs (Intel Xeon).", "dielectric-dependent hybrid single point in VASP (48 atoms): 1,232 s on 32 vCPUs (Intel Xeon)."]}